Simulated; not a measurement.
{"material": "amorphous Si₈₆Zn₁₄ oxide", "nominal_atomic_percent": {"O": 65.03, "Si": 30.07, "Zn": 4.9}, "how_its_cells_were_made": "The learned potential PET-MAD-S 1.6 cooled 6 melts of about 100 atoms (starting temperature 4200 to 4500 K) at 93 to 99 K/ps, with its pressure corrected to DFT's, to 45% of their starting temperature, and then to 300 K in a few ps. VASP, in r²SCAN+rVV10 without spin, then relaxed each glass's atoms and volume at 0 K. Springs kept the hot anions from pairing. So fast a quench leaves more disorder than a real glass has, and the composition may really crystallise or unmix.", "cell": "Number 5 of 6. One cell's values scatter about the glass's.", "atoms_in_the_cell": {"O": 65, "Si": 30, "Zn": 5}, "structure": {"method": "A learned potential's quench, last relaxed in r²SCAN+rVV10 by our DFT code.", "cubic_cell_side_angstrom": 11.303, "positions_angstrom": {"O": [[7.41, 0.98, 1.01], [10.81, 1.56, 7.31], [10.28, 0.27, 5.1], [10.98, 4.57, 10.7], [4.25, 5.29, 4.31], [6.49, 6.15, 6.52], [2.41, 5.1, 6.3], [8.69, 8.02, 10.74], [1.62, 2.98, 7.71], [10.99, 9.53, 6.49], [4.68, 9.14, 0.25], [4.36, 6.17, 8.09], [7.64, 5.54, 10.68], [7.59, 0.11, 3.61], [3.14, 3.0, 4.9], [2.23, 8.46, 1.19], [11.03, 8.89, 0.62], [3.51, 10.44, 2.18], [7.57, 2.57, 3.1], [2.41, 6.97, 3.68], [7.41, 4.33, 4.87], [9.33, 10.21, 2.13], [9.15, 9.35, 4.56], [10.48, 9.05, 9.03], [11.21, 3.13, 1.6], [3.65, 5.64, 1.73], [6.85, 3.04, 10.83], [5.07, 4.78, 11.0], [7.73, 0.99, 9.61], [7.0, 7.06, 1.33], [0.49, 9.74, 3.95], [1.59, 8.58, 8.08], [4.85, 4.08, 6.55], [7.03, 9.08, 2.93], [4.1, 8.87, 8.95], [9.35, 2.44, 11.2], [10.84, 7.09, 7.38], [0.65, 2.32, 4.01], [9.79, 3.86, 3.7], [6.03, 11.29, 7.8], [8.55, 0.29, 7.16], [1.78, 1.02, 6.03], [3.7, 6.95, 10.66], [2.37, 4.73, 10.99], [7.27, 6.75, 4.0], [0.31, 6.9, 2.13], [0.97, 4.77, 3.42], [2.58, 10.56, 10.92], [9.0, 6.11, 5.85], [0.6, 2.23, 10.47], [1.34, 5.42, 8.69], [2.7, 0.89, 3.55], [7.92, 9.79, 8.93], [5.33, 1.07, 2.67], [8.82, 2.32, 5.58], [9.52, 10.59, 10.87], [0.01, 6.77, 4.81], [0.87, 6.88, 10.82], [6.34, 4.5, 8.65], [1.63, 0.39, 8.58], [4.62, 10.72, 4.64], [11.18, 4.7, 6.55], [4.96, 7.49, 3.02], [6.22, 7.62, 10.12], [0.25, 0.08, 1.21]], "Si": [[3.67, 4.39, 5.52], [3.25, 9.66, 0.78], [4.72, 8.16, 10.25], [3.72, 5.51, 0.12], [7.88, 1.82, 10.98], [1.03, 5.35, 10.31], [0.8, 7.76, 0.86], [9.14, 9.33, 9.88], [7.42, 7.08, 11.07], [8.42, 3.23, 4.31], [4.17, 0.12, 3.29], [7.53, 11.27, 8.38], [1.12, 1.44, 7.48], [1.29, 4.51, 7.34], [8.3, 9.98, 3.33], [0.91, 6.39, 3.53], [10.36, 10.32, 0.92], [3.82, 6.35, 3.17], [6.47, 4.47, 10.26], [7.51, 5.86, 5.32], [9.62, 1.12, 6.3], [0.01, 8.58, 7.74], [10.62, 9.99, 4.99], [6.56, 7.56, 2.81], [5.5, 5.27, 7.49], [10.57, 6.15, 6.11], [11.28, 3.53, 3.15], [2.04, 1.87, 4.69], [10.85, 3.04, 0.01], [6.96, 1.18, 2.56]], "Zn": [[5.44, 11.03, 6.17], [1.29, 0.61, 10.74], [2.63, 10.11, 8.92], [2.94, 7.28, 8.16], [1.21, 10.98, 2.81]]}}, "density": {"method": "The volume that VASP's r²SCAN+rVV10 gave after the learned potential's quench.", "known_error": "It was 4% from the measured density (root mean square) in 45 oxide glasses and dense films.", "g_per_cm3": 2.54}, "thermal_conductivity": {"method": "Calculated by the harmonic theory of Allen and Feldman, in r²SCAN+rVV10 without spin, by our plane-wave PAW DFT code. That relaxed the cell's atoms again at its volume, to 0.003 eV/Å, and found its force constants by perturbation theory, at 500 eV and Γ. They were interpolated to 4×4×4 wavevectors, with the long-ranged forces of the Born charges. A mode's diffusivity sums its couplings to the others by the heat flux, and we gave that sum's delta function a Gaussian's standard deviation of 1.4 meV, which is four spacings of the lower half of the modes. The modes have Bose–Einstein statistics, and the structure is frozen at every temperature. Anharmonicity, the long free paths of sound waves, any electrons' heat and a film's interfaces are left out.", "known_error": "It usually reads low, and it failed its check on films. For about 55 bulk oxide glasses at room temperature, it gave a median 0.8 of the measured value, and 0.65 to 1.1 for eight in ten. About a quarter of those were measured as diffusivities, which we multiplied by our own heat capacities. For 19 oxide and nitride films the median was 0.8 too, but that range was 0.5 to 1.6, and it predicted the changes between one laboratory's films no better than assuming none. In–Zn and In–Ga–Zn oxides read 0.45 to 0.75, and no oxide of Hf or Zr could be checked. Other temperatures are nearly unchecked, and the cold values can be much lower still, as Si₃N₄'s was at 100 K.", "at_300_k_w_per_m_k": 0.983, "along_x_y_and_z_at_300_k_w_per_m_k": [0.956, 0.847, 1.15], "by_temperature_w_per_m_k": {"100 K": 0.504, "150 K": 0.691, "200 K": 0.82, "250 K": 0.914, "300 K": 0.983, "400 K": 1.08, "500 K": 1.14, "600 K": 1.18}}, "dielectric_response": {"method": "Perturbation theory in r²SCAN+rVV10 by our DFT code, on a shifted 2×2×2 mesh, with the ions' part from the harmonic modes at Γ. One soft mode can dominate that part in a cell.", "known_error": "These weren't themselves checked against measurements. In 356 oxide cells both constants were a median 2% above those of a method in VASP, whose static constant erred by about 25% against measured oxides. That one was 1.6 to 1.8 times too high for five of nine films with much La or Zr, and only 0.4 to 0.6 of the four highest measured constants, those of Nb₂O₅, SrTa₂O₆, LaLuO₃ and a bismuth borate.", "electronic_dielectric_constant": 2.28, "static_dielectric_constant": 4.79, "mean_born_charges_e": {"O": -1.66, "Si": 3.28, "Zn": 1.86}}, "run_times": ["r²SCAN+rVV10 relaxation, perturbation theory with a field and Allen–Feldman sums in our DFT code (100 atoms): 426 s on 16 vCPUs (AMD EPYC)."]}